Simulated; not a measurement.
{"guest": "Hf", "face": "CoAl(110)", "about": "Hf in place of Co, from the face inwards. That bears on whether it gathers at the face of a growing film of CoAl, or is buried in it. The face was cut from the crystal with a = 2.84 Å, with Al and Co outermost. It's the face that NiAl and RhAl have lowest in rev-vdW-DF2, and its surface energy is 5% above that of CoAl's own lowest, (210), at the middle of the film's range of chemical potentials. In r²SCAN+rVV10 a thinner clean slab has a lower magnetic state, which isn't used.", "method": "Plane-wave PAW DFT in VASP 6.6.1, with its usual datasets at 450 eV. rev-vdW-DF2 made the structures, from the proposals of the learned potential PET-MAD. RPBE, BEEF-vdW and r²SCAN+rVV10 are single points on those, with all lengths scaled to each one's own lattice. The face is an ideal one, in a small cell with no other defect, and energies are electronic unless they say otherwise. The slab is Al36Co36, 10.1 Å thick with its lowest 24 atoms held, in a cell of 0.68 nm² by 23.5 Å. Its k-mesh is 3×3 for structures and 4×4 shifted for energies, which are extrapolated from a Gaussian smearing of 0.2 eV, and have a dipole correction. The slab's runs have no spin, and each state was tested for a magnet from one start in rev-vdW-DF2. Against rev-vdW-DF2's, lengths are +1.3% in RPBE, +0.7% in BEEF-vdW, -0.7% in r²SCAN+rVV10. The guest is counted from solid Hf, and the atom that it replaces from ferromagnetic solid Co, which needn't be in equilibrium with this compound.", "search": "One Co atom was replaced in each of 3 of its planes. At each site, PET-MAD relaxed 32 starts up to 1.5 Å off the site, and DFT the lowest one or two that stayed within 2.4 Å of it and left the other atoms on theirs. Any structure in which whole planes of the film had slid was set aside, even if lower, since these values are for the unfaulted film. The guest may be lower between the atoms, on top of the face, or where a neighbour has filled the site, none of which is sought here, and nor is any barrier.", "known_errors": ["Our check against measurements, mostly quoted ones, had only lone atoms in pure metals, with no halogen and only two on a lattice site. It added the interstitials' zero-point energies. For the deepest H's energy against the enthalpy of solution in the bulk, in 14 cases (H), rev-vdW-DF2 was off by a mean 0.11 eV (24% of their mean size), and by 21% in the changes between them, which met our mark. The first figure is 42% in RPBE, 52% in BEEF-vdW and 23% in r²SCAN+rVV10. For the face's state against the deepest, beside the enthalpy of segregation, in 15 cases (C, S, Si and H), rev-vdW-DF2 was off by a mean 0.29 eV (23% of their mean size), and by 56% in the changes between them, which missed our mark. The first figure is 25% in RPBE, 25% in BEEF-vdW and 30% in r²SCAN+rVV10. Those on a lattice site were off by 0.70 eV (50%) and 0.75 eV (79%), against measurements that we had marked beforehand as weak.", "In random samples, the differences between a case's states and tops moved by a mean 0.01 eV (1% of their mean size) and at most 0.10 eV, in 174 cases, with two more k-points each way in rev-vdW-DF2. Lone atoms' formation energies then moved by a mean 0.01 eV (1% of their mean size) and at most 0.14 eV, in 171 cases. The Bader charges' grid wasn't tested.", "Our DFT code, a second code with its own datasets, differed on the energies between states and tops by a mean 0.02 eV (1% of their mean size) and at most 0.14 eV, in 122 cases, and in r²SCAN+rVV10 by a mean 0.02 eV (1% of their mean size) and at most 0.15 eV, in 122 cases. It didn't repeat the formation energies.", "On lattice sites, a larger slab moved those differences in rev-vdW-DF2 by a mean 0.11 eV (13% of their mean size) and at most 0.53 eV, in 18 cases, and the formation energies by a mean 0.09 eV (5% of their mean size) and at most 0.59 eV, in 20 cases.", "Between the atoms, a larger slab moved those differences in rev-vdW-DF2 by a mean 0.08 eV (4% of their mean size) and at most 0.37 eV, in 9 cases, and the formation energies by a mean 0.05 eV (4% of their mean size) and at most 0.20 eV, in 9 cases.", "With three times the starts, on the same potential, 1 of 119 states and 1 of 15 tops were new or over 0.05 eV lower."], "sites": [{"site_under_the_outermost_atoms_Å": 0.2, "the_guest_lies": "in the site", "formation_energy_eV": {"rev-vdW-DF2": 0.81, "RPBE": 0.74, "BEEF-vdW": 0.86, "r²SCAN+rVV10": 0.58, "range": "0.28 eV, 37% of their mean size", "signs": "agree"}, "energy_over_that_at_4.1_Å_eV": {"rev-vdW-DF2": -1.8, "RPBE": -1.7, "BEEF-vdW": -1.74, "r²SCAN+rVV10": -2.34, "range": "0.64 eV, 34% of their mean size", "signs": "agree"}, "in_rev-vdW-DF2": {"move_off_the_site_Å": 0.62, "height_over_the_clean_face's_outermost_atoms_Å": 0.42, "nearest_neighbours_Å": {"Al": [2.68, 2.68, 2.73, 2.73, 2.9, 2.9], "Co": [2.76, 2.76, 3.2, 3.21]}, "bader_charge_e": 0.75, "largest_move_of_a_film_atom_Å": 0.24, "it_and_its_neighbours_Å": "Hf 0.00 0.00 0.42; Al 1.49 2.18 -0.02; Al -1.48 -2.19 -0.02; Al -2.59 0.72 -0.01; Al 2.59 -0.72 -0.01; Co -0.92 2.53 -0.17; Co 0.92 -2.54 -0.17; Al -0.47 1.32 -2.12; Al 0.47 -1.32 -2.11; Co 1.87 0.66 -2.10; Co -1.87 -0.66 -2.10"}}, {"site_under_the_outermost_atoms_Å": 2.1, "the_guest_lies": "in the site", "formation_energy_eV": {"rev-vdW-DF2": 1.09, "RPBE": 1.12, "BEEF-vdW": 1.21, "r²SCAN+rVV10": 1.2, "range": "0.12 eV, 10% of their mean size", "signs": "agree"}, "energy_over_that_at_4.1_Å_eV": {"rev-vdW-DF2": -1.52, "RPBE": -1.32, "BEEF-vdW": -1.39, "r²SCAN+rVV10": -1.72, "range": "0.40 eV, 27% of their mean size", "signs": "agree"}, "in_rev-vdW-DF2": {"move_off_the_site_Å": 0.47, "height_over_the_clean_face's_outermost_atoms_Å": -1.67, "nearest_neighbours_Å": {"Co": [2.45, 2.45, 2.81, 2.81], "Al": [2.65, 2.65, 2.67, 2.67, 2.76, 2.76, 2.85, 2.85]}, "bader_charge_e": 0.85, "largest_move_of_a_film_atom_Å": 0.61, "it_and_its_neighbours_Å": "Hf 0.00 0.00 -1.67; Co 1.81 0.65 -0.16; Co -1.81 -0.65 -0.15; Al 1.49 2.14 -2.13; Al -1.49 -2.14 -2.13; Al 2.53 -0.71 -2.12; Al -2.53 0.71 -2.12; Al 0.55 -1.50 0.58; Al -0.55 1.50 0.58; Co -0.93 2.61 -2.10; Co 0.93 -2.61 -2.10; Al -0.48 1.35 -4.14; Al 0.48 -1.35 -4.14"}}, {"site_under_the_outermost_atoms_Å": 4.1, "the_guest_lies": "in the site", "formation_energy_eV": {"rev-vdW-DF2": 2.61, "RPBE": 2.44, "BEEF-vdW": 2.6, "r²SCAN+rVV10": 2.92, "range": "0.48 eV, 18% of their mean size", "signs": "agree"}, "in_rev-vdW-DF2": {"move_off_the_site_Å": 0.16, "height_over_the_clean_face's_outermost_atoms_Å": -3.98, "nearest_neighbours_Å": {"Al": [2.62, 2.62, 2.65, 2.65, 2.67, 2.67, 2.7, 2.7], "Co": [2.66, 2.66, 2.78, 2.78, 2.88, 2.88]}, "bader_charge_e": 0.79, "largest_move_of_a_film_atom_Å": 0.34, "it_and_its_neighbours_Å": "Hf 0.00 0.00 -3.98; Al 1.49 2.16 -4.09; Al -1.49 -2.16 -4.09; Al 2.54 -0.73 -4.09; Al -2.54 0.73 -4.09; Co 1.83 0.64 -2.15; Co -1.83 -0.65 -2.15; Al -0.52 1.46 -1.81; Al 0.52 -1.46 -1.81; Al -0.50 1.41 -6.23; Al 0.50 -1.41 -6.23; Co -0.93 2.61 -4.07; Co 0.93 -2.62 -4.07; Co 1.86 0.66 -6.07; Co -1.86 -0.66 -6.07"}}], "run_times": ["rev-vdW-DF2 single points on a crystal at several volumes in VASP, 3 runs (2 atoms): 280 to 432 s each on 16 vCPUs (AMD EPYC, Intel Xeon).", "RPBE single points on a crystal at several volumes in VASP, 3 runs (2 atoms): 24 to 76 s each on 16 vCPUs (AMD EPYC).", "BEEF-vdW single points on a crystal at several volumes in VASP, 3 runs (2 atoms): 388 to 448 s each on 16 vCPUs (AMD EPYC).", "r²SCAN+rVV10 single points on a crystal at several volumes in VASP, 3 runs (2 atoms): 83 to 334 s each on 16 vCPUs (AMD EPYC, Intel Xeon).", "a search with the learned potential PET-MAD, 4 runs (72 atoms): 43 to 66 s each on 16 vCPUs (AMD EPYC, Intel Xeon).", "rev-vdW-DF2 relaxation of a slab in VASP, with the learned potential PET-MAD choosing the steps, 5 runs (72 atoms): 583 to 812 s each on 16 vCPUs (AMD EPYC, Intel Xeon).", "rev-vdW-DF2 single point on a slab in VASP, with Bader's charges by critic2, 4 runs (72 atoms): 570 to 834 s each on 16 vCPUs (AMD EPYC, Intel Xeon).", "RPBE, BEEF-vdW and r²SCAN+rVV10 single points on a slab in VASP, 4 runs (72 atoms): 2,338 to 4,520 s each on 16 vCPUs (AMD EPYC, Intel Xeon).", "rev-vdW-DF2 test for spin in VASP, 4 runs (72 atoms): 2,368 to 11,101 s each on 16 vCPUs (AMD EPYC, Intel Xeon)."]}